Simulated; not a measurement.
{"formula": "HgCd2SeS2", "space_group": "Cmc2_1", "property": "phonon spectrum", "method": {"name": "harmonic phonons by finite displacements in r²SCAN+rVV10", "program": "The DFT code for the forces and phonopy 4.13 for the dynamical matrices, with our own scripts for the force constants, their interpolation and the sums", "known_error": "In our tests of r²SCAN on insulators without moments, the highest optical frequency at Γ, without any longitudinal shift, was typically 1.3% from the measured one (91 crystals) and the entropy at 298 K 1.2% (62), with nine in ten within about 6 and 4%, but one soft polar mode was 30% too low. Those tests had phonopy's usual interpolation, and not this one, which hasn't been tested against measurement. It's least sure for the softest sound waves, which it can make too stiff or too soft, and so for the displacements, above all in layers, chains or molecules."}, "notes": ["The force constants are from frozen waves at 6 distinct wavevectors, on a superlattice that is at least 13 Å across.", "The LO–TO splitting is from Born charges and ε∞ found by perturbation theory with r²SCAN.", "The sums over the modes are given whether or not the crystal survives to each temperature, and leave out anharmonicity and thermal expansion.", "An instability between the calculated wavevectors could be missed, as could a weak one to a uniform strain.", "The Debye temperature is that of a Debye spectrum with the same mean frequency, and can lie far from the usual one, which rests on the sound waves.", "Wavevectors q are in the reciprocal axes of the conventional cell.", "The values leave out spin–orbit coupling.", "The remaining notes are on the crystal's structure and ground state.", "Without spin–orbit coupling, a narrow gap in r²SCAN+rVV10 of a compound of Sb, Te, Hg or Tl can be too wide as well as too narrow."], "structure": {"cell": {"a": 12.623, "b": 7.278, "c": 6.87}, "sites": [["Hg", "4a", 0, 0.1774, 0], ["Cd", "8b", 0.1722, 0.3383, 0.4831], ["Se", "4a", 0, 0.1718, 0.6115], ["S", "8b", 0.1696, 0.3363, 0.114]], "relaxed_in": "r²SCAN+rVV10", "starting_structure": "a calculated one from the Alexandria database"}, "values": {"has_imaginary_modes": false, "highest_frequency_cm-1": 290, "optical_frequencies_at_gamma_cm-1": [24, 28, 37, 40, 46, 50, 51, 56, 61, 64, 105, 108, 121, 121, 127, 150, 158, 174, 174, 175, 180, 240, 242, 245, 246, 259, 270, 271, 271, 280, 287, 288, 289], "frequencies_at_zone_boundary_cm-1": {"q = (0, 0, 1/2)": [21, 21, 25, 25, 27, 27, 37, 37, 54, 54, 54, 54, 88, 88, 117, 117, 129, 129, 161, 161, 174, 174, 177, 177, 243, 243, 247, 247, 268, 268, 277, 277, 284, 284, 288, 288], "q = (1/2, 1/2, 0)": [23, 26, 30, 31, 32, 34, 42, 44, 50, 52, 63, 64, 81, 86, 108, 111, 124, 129, 152, 165, 175, 177, 182, 185, 242, 246, 248, 257, 263, 266, 275, 277, 280, 285, 287, 290], "q = (1, 0, 1/2)": [23, 23, 31, 31, 36, 36, 45, 45, 47, 47, 52, 52, 103, 103, 105, 105, 128, 128, 161, 161, 174, 174, 185, 185, 245, 245, 259, 259, 266, 266, 272, 272, 279, 279, 286, 286], "q = (1/2, 1/2, 1/2)": [23, 23, 33, 33, 34, 34, 45, 45, 49, 49, 51, 51, 99, 99, 113, 113, 124, 124, 161, 161, 176, 176, 183, 183, 246, 246, 257, 257, 266, 266, 270, 270, 281, 281, 288, 288], "q = (1, 0, 0)": [24, 25, 29, 29, 32, 39, 41, 42, 54, 54, 59, 63, 75, 88, 104, 120, 126, 126, 151, 160, 174, 176, 181, 193, 243, 245, 257, 257, 258, 262, 273, 276, 282, 286, 288, 290]}, "dispersion_cm-1": {"(ζ, 0, 0)": {"ζ = 0": [0, 0, 0, 24, 28, 37, 40, 47, 50, 51, 56, 61, 64, 105, 108, 121, 121, 127, 150, 158, 174, 175, 180, 194, 240, 242, 246, 259, 269, 271, 271, 280, 280, 287, 288, 289], "ζ = 1/2*": [18, 20, 28, 34, 38, 38, 41, 46, 47, 48, 54, 62, 62, 102, 104, 120, 124, 128, 151, 159, 175, 175, 181, 193, 242, 242, 249, 258, 265, 266, 272, 278, 280, 286, 288, 289], "ζ = 1": [24, 25, 29, 29, 32, 39, 41, 42, 54, 54, 59, 63, 75, 88, 104, 120, 126, 126, 151, 160, 174, 176, 181, 193, 243, 245, 257, 257, 258, 262, 273, 276, 282, 286, 288, 290]}, "(0, ζ, 0)": {"ζ = 0": [0, 0, 0, 24, 28, 37, 40, 46, 51, 51, 56, 61, 64, 105, 108, 121, 121, 127, 150, 169, 174, 174, 180, 181, 240, 242, 245, 259, 267, 270, 271, 280, 285, 287, 288, 289], "ζ = 1/2*": [22, 25, 28, 31, 31, 34, 40, 43, 50, 51, 64, 64, 77, 99, 100, 113, 125, 129, 152, 166, 175, 178, 179, 185, 242, 246, 247, 257, 264, 266, 273, 277, 280, 287, 288, 289], "ζ = 1": [24, 25, 29, 29, 32, 39, 41, 42, 54, 54, 59, 63, 75, 88, 104, 120, 126, 126, 151, 160, 174, 176, 181, 193, 243, 245, 257, 257, 258, 262, 273, 276, 282, 286, 288, 290]}, "(0, 0, ζ)": {"ζ = 0": [0, 0, 0, 24, 28, 37, 42, 46, 50, 51, 56, 61, 64, 105, 108, 121, 121, 127, 158, 167, 174, 175, 176, 180, 242, 245, 246, 251, 270, 271, 271, 280, 283, 288, 289, 289], "ζ = 1/4*": [15, 15, 24, 28, 31, 33, 44, 49, 51, 52, 54, 56, 57, 104, 112, 122, 125, 125, 159, 165, 174, 175, 176, 180, 242, 244, 246, 250, 269, 270, 273, 281, 281, 287, 288, 288], "ζ = 1/2": [21, 21, 25, 25, 27, 27, 37, 37, 54, 54, 54, 54, 88, 88, 117, 117, 129, 129, 161, 161, 174, 174, 177, 177, 243, 243, 247, 247, 268, 268, 277, 277, 284, 284, 288, 288]}}, "density_of_states": {"bin_width_cm-1": 20, "percent_of_modes": [1, 17, 15, 3, 3, 7, 6, 3, 9, 5, 0, 0, 11, 12, 10]}, "mean_frequency_cm-1": 149, "mean_frequency_by_element_cm-1": {"Hg": 58, "Cd": 99, "Se": 148, "S": 247}, "debye_temperature_of_the_mean_frequency_K": 287, "widest_gap_cm-1": 46, "branch_groups": [{"branches": 18, "range_cm-1": [0, 129], "kinetic_energy_percent": {"Cd": 56, "Hg": 31}}, {"branches": 6, "range_cm-1": [150, 194], "kinetic_energy_percent": {"Se": 76, "Cd": 16}}, {"branches": 12, "range_cm-1": [240, 290], "kinetic_energy_percent": {"S": 89}}], "zero_point_energy_meV_per_atom": 27.8, "vibrational_free_energy_meV_per_atom": {"50 K": 26, "100 K": 18, "200 K": -8, "298 K": -46, "600 K": -205, "1000 K": -474}, "vibrational_entropy_J_per_K_mol_atoms": {"50 K": 9.3, "100 K": 18.6, "200 K": 32.2, "298 K": 41.3, "600 K": 58.2, "1000 K": 70.8}, "isochoric_heat_capacity_J_per_K_mol_atoms": {"50 K": 10.4, "100 K": 16.8, "200 K": 22.0, "298 K": 23.5, "600 K": 24.6, "1000 K": 24.8}, "isochoric_specific_heat_at_298_K_J_per_g_K": 0.248, "mean_on_site_force_constant_N_per_m": {"Hg": 70, "Cd": 94, "Se": 116, "S": 123}, "rms_displacement_along_one_axis_at_298_K_Å": {"Hg": 0.186, "Cd": 0.146, "Se": 0.14, "S": 0.129}, "rms_displacement_along_one_axis_at_0_K_Å": {"Hg": 0.048, "Cd": 0.048, "Se": 0.047, "S": 0.054}, "rms_displacement_by_axis_at_298_K_Å": {"Hg": {"a": 0.169, "b": 0.191, "c": 0.196}, "Cd": {"a": 0.149, "b": 0.143, "c": 0.146}, "Se": {"a": 0.129, "b": 0.142, "c": 0.148}, "S": {"a": 0.133, "b": 0.127, "c": 0.127}}}, "ground_state": {"method": "r²SCAN+rVV10", "program": "dft", "energy_above_hull_meV_per_atom": 29, "magnetic_order": "none"}, "notes_on_the_results": {"notes": ["For the interpolation, each force constant, apart from the dipoles' part, which is summed by Ewald's method, is shared among its pair's periodic images, with weights that fall as the seventh power of their distance, and the shares are then adjusted to meet Born and Huang's conditions of rotational invariance and zero stress. That leaves the modes at the superlattice's own wavevectors as they were calculated.", "The optical frequencies at Γ are without the shift of the longitudinal modes, which takes none above the highest.", "The zone's boundary is listed only where a wave doubles the cell. The softest mode there has 75% of its kinetic energy on Hg and 12% on Se. Hg moves furthest.", "The dispersion's lines are in the reciprocal axes of the conventional cell, and run from Γ up to the wave that doubles the primitive cell. A point with * is interpolated, which is least sure for the lowest branches, and can make a real mode imaginary, or an imaginary one real. At ζ = 0 the longitudinal modes have their shift for that direction."]}, "run_times": {"this_property": ["r²SCAN+rVV10 single point, 87 runs: from 23 s (12 atoms, 6×6×6 k-mesh) to 1.7 min (24 atoms, 108 k-points) on 16 vCPUs (AMD EPYC), summing to 93 min.", "r²SCAN DFPT permittivity and Born charges with their ground state (12 atoms, 72 k-points, further k-points of its own for the field's response): 69 s on 16 vCPUs (AMD EPYC).", "phonopy, phonon spectrum and thermal properties from given force constants (12 atoms): 3 s on 4 vCPUs (AMD EPYC).", "phonopy, phonon spectrum and thermal properties from given force constants (12 atoms): 10 s on 1 vCPU (Intel Xeon).", "phonopy, phonon density of states from given force constants (12 atoms): 4 s on 1 vCPU (Intel Xeon).", "phonopy, phonon dispersion from given force constants (12 atoms): 1 s on 1 vCPU (Intel Xeon).", "Together these used 25 vCPU-hours."]}}